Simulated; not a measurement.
{"kind": "a ferroelectric domain wall's energy and its barrier to moving", "material": "ZrO₂", "phase": "the polar orthorhombic phase (Pca2₁), with its long axis a, its polar and spacer layers of oxygen stacked along b, and its polar axis c. Its non-polar parent is taken as the cubic fluorite", "condition": "on its own relaxed lattice", "wall": "180° wall on (010), with the tetragonal pattern kept and the polar layers shifted by half a cell", "domains": "B is A under the operation (a,−b,−c) about a cation's site of the cubic fluorite. The tetragonal pattern is the oxygen columns' alternating shift along a.", "route": "As the wall moves, each oxygen stays within its own tetrahedron of cations.", "method": "Plane-wave PAW DFT at 0 K, with no applied field and no zero-point energy, in our DFT code, whose builds are named with the runs below. The main method is r²SCAN+rVV10, on whose forces the structures were relaxed. The periodic cell has 132 sites and two walls, and is 56 Å long. Its first two vectors are the single domain's, and its third was free. The two domains were joined at a plane and relaxed, from 1 start. The learned potential PET-MAD then relaxed 15 shaken or shifted copies of one wall, and DFT tried 1 of the other forms that it found. The step is a climbing elastic band of 7 images, on which one wall moves by 5.06 Å to its next like place, everywhere at once. PET-MAD relaxed 6 starting paths, and DFT 1 of them, with steps that the potential proposed. For those starts and steps, a rough term for long-range electric fields was added to the potential. All that was done again in r²SCAN and PBEsol, each from its own relaxed crystal. The values in LDA and HSE06 are single points on the main method's structures, stretched to each one's own lattice, which tend to agree better than separate relaxations would. Our DFT code's energies are on a 4×4×1 k-mesh through Γ, where the relaxations had it shifted, at a cutoff of 540 eV (510 in HSE06). Its search for lower electronic states was on for each of those points, which were closed shells, without spin. A real wall moves far more easily, by small nuclei and with the help of heat.", "numerical_checks": "In a few early wurtzites and PbTiO₃, VASP's wall energies and barriers on the same structures lay within 3% of these. In 19 walls a search three times as wide changed no energy by over 0.1%, and lowered no barrier by over 3.4 mJ/m² (7%). In short cells of 17 wurtzites and PbTiO₃ the RPA's wall energies lay 3 to 14% over r²SCAN's, and its barriers within 9%. In AgI, CuI and CuBr its energies were 25 to 290% higher, and its barriers up to 41%. In nine fluorites its energies lay within 3%, but for the Pbca wall's, which were about 10 mJ/m² (35 to 71%) lower, and its barriers were up to 54% higher. In longer cells GaN's values moved by under 1%, and the energy and barrier of PbTiO₃'s 90° wall by 1.5 and 11%.", "series": ["Domain walls in ZrO₂, on its own relaxed lattice, changing the wall", "The 180° wall on (010), with the tetragonal pattern kept and the polar layers shifted by half a cell, moving so that each oxygen stays within its own tetrahedron of cations, in bulk ZrO₂ that is strained across its polar axis, changing the biaxial strain", "The 180° wall on (010), with the tetragonal pattern kept and the polar layers shifted by half a cell, moving so that each oxygen stays within its own tetrahedron of cations, in bulk ZrO₂ that is strained across its polar axis, changing the strain along a", "The 180° wall on (010), with the tetragonal pattern kept and the polar layers shifted by half a cell, moving so that each oxygen stays within its own tetrahedron of cations, in bulk ZrO₂ that is strained across its polar axis, changing the strain along b", "The 180° wall on (010), with the tetragonal pattern kept and the polar layers shifted by half a cell, moving so that each oxygen stays within its own tetrahedron of cations, in crystals of the fluorite family on their own lattices, changing the crystal"], "lab_check": "No measured wall energy, barrier or binding energy was found for HfO₂ or ZrO₂, so these values are unchecked. Of the first twelve 180° walls calculated in Hf₀.₅Zr₀.₅O₂, the main method's lowest is the one that is locally Pbca, which is the one that has been imaged (PMC8814215). That is a weak test, since earlier calculations agree. A preprint's line scans find more La at two of HfO₂'s walls than in the domains (arXiv:2603.15041), and our mark, set beforehand, was that La paired with a vacancy binds by over 0.05 eV at more than half of the walls. It does so at four of the six that were calculated, one of them by only 0.07 eV, and the other two give no binding, since the vacancy hops. That too is weak, as it tests only a sign, and our rule for telling a hop was settled after those runs.", "wall_energy_mJ_per_m2": {"r²SCAN+rVV10": 277.3, "r²SCAN": 256.5, "PBEsol": 264.5, "LDA": 282.7, "HSE06": 248.6}, "barrier_to_one_step_mJ_per_m2": {"r²SCAN+rVV10": 48.1, "r²SCAN": 51.0, "PBEsol": 51.6, "LDA": 43.1, "HSE06": 54.0}, "agreement": "The methods agree on the sign of the wall's energy, and span 12% of the largest value. The methods agree on the sign of the barrier, and span 20% of the largest value.", "frame": "The wall lies in the xy plane, with the domain A above it and B below, and a step moves it upwards, so that B grows. From the non-polar parent, A's cations are shifted against its anions towards +x, and B's towards −x, and at a 90° wall both towards +z as well. A row is a line of atoms along x.", "in_r²SCAN+rVV10": {"single_domain": {"lattice_Å": {"a": 5.271, "b": 5.06, "c": 5.083}, "change_of_polarisation_as_the_wall_passes_by_Berry_phases_µC_per_cm2": 107.4}, "expansion_across_the_wall_pm": 8, "offset_of_A's_cation_lattice_from_B's_along_x_and_y_pm": [-2, 0], "rows_across_the_wall": {"columns": "element, height above the wall (Å), shift along x (Å) from the middle of its four cations in the cubic parent", "rows": ["O -8.9 0.552", "O -8.9 0.559", "O -6.3 0.012", "O -6.3 0.012", "O -3.8 0.442", "O -3.8 0.490", "O -1.3 0.050", "O -1.3 -0.047", "O 1.3 -0.049", "O 1.3 0.047", "O 3.8 -0.440", "O 3.8 -0.489", "O 6.3 -0.012", "O 6.3 -0.012", "O 8.8 -0.554", "O 8.8 -0.561"]}, "bonds_and_charges": {"about": "An ion's neighbours are the counter-ions within 1.27 times the mean of its three shortest bonds.", "in_a_domain": {"Zr": {"ions_by_number_of_neighbours": {"7": 4}, "shortest_mean_longest_bond_Å": [2.036, 2.16, 2.254], "least_and_most_Bader_charge": [2.69, 2.69]}, "O": {"least_and_most_Bader_charge": [-1.35, -1.34]}}, "within_2.9_Å_of_the_wall": {"Zr": {"ions_by_number_of_neighbours": {"7": 4, "8": 2}, "shortest_mean_longest_bond_Å": [2.033, 2.195, 2.403], "least_and_most_Bader_charge": [2.69, 2.7]}, "O": {"least_and_most_Bader_charge": [-1.36, -1.34]}}, "the_same_at_the_top_of_the_step": {"Zr": {"ions_by_number_of_neighbours": {"8": 4}, "shortest_mean_longest_bond_Å": [2.062, 2.242, 2.581], "least_and_most_Bader_charge": [2.69, 2.7]}, "O": {"least_and_most_Bader_charge": [-1.36, -1.33]}}}, "step": {"wall's_area_in_the_cell_Å2": 26.8, "images'_energies_meV": [0, 26, 66, 80, 79, 80, 66, 26, 0], "share_of_the_step's_dipole_by_formal_charges": [0.0, 0.13, 0.25, 0.38, 0.5, 0.62, 0.75, 0.88, 1.0], "furthest_move": "O, by 0.72 Å", "order": "The cell's 4 moving rows go one after another.", "field_that_would_tilt_every_image_below_the_start_to_first_order_MV_per_cm": 2.9}}, "in_r²SCAN": {"lattice_Å": {"a": 5.286, "b": 5.072, "c": 5.097}, "change_of_polarisation_as_the_wall_passes_by_Berry_phases_µC_per_cm2": 103.1}, "in_PBEsol": {"lattice_Å": {"a": 5.256, "b": 5.05, "c": 5.07}, "change_of_polarisation_as_the_wall_passes_by_Berry_phases_µC_per_cm2": 108.8}, "band_edges": {"about": "On the k-mesh, with the potentials lined up in the middles of the domains.", "r²SCAN+rVV10": {"gap_of_a_single_domain_eV": 4.407, "gap_of_the_cell_with_walls_eV": 4.384, "shifts_of_its_valence_and_conduction_edges_eV": [0.04, 0.02]}, "HSE06": {"gap_of_a_single_domain_eV": 5.532, "gap_of_the_cell_with_walls_eV": 5.505, "shifts_of_its_valence_and_conduction_edges_eV": [0.05, 0.02]}}, "structure_in_r²SCAN+rVV10": {"about": "The atoms within 5.5 Å of the plane where the domains were joined, in Å.", "cell": [[5.083, 0.0, 0.0], [0.0, 5.271, 0.0], [0.0, 0.0, 55.823]], "atoms": ["Zr 0.010 0.146 -5.163", "Zr 2.551 2.490 -5.163", "O 1.751 0.764 -4.099", "O 4.292 1.871 -4.099", "O 1.799 3.384 -3.520", "O 4.340 4.523 -3.520", "Zr 0.067 2.753 -2.480", "Zr 2.608 -0.118 -2.480", "O 1.356 1.519 -1.319", "O 3.897 1.116 -1.319", "O 1.258 4.206 -1.216", "O 3.800 3.700 -1.216", "Zr 0.003 0.049 0.007", "Zr 2.545 2.585 0.007", "O 1.193 1.115 1.332", "O 3.735 1.519 1.332", "O 1.289 3.699 1.229", "O 3.830 4.206 1.229", "Zr -0.061 2.752 2.494", "Zr 2.481 -0.119 2.495", "O 0.799 1.870 4.112", "O 3.340 0.764 4.112", "O 0.750 4.521 3.534", "O 3.291 3.384 3.534", "Zr -0.003 0.145 5.178", "Zr 2.538 2.489 5.178"]}, "run_times": ["r²SCAN+rVV10 relaxation of the unit cell in our DFT code, with starts or steps proposed by the learned potential PET-MAD, and its Berry phases (12 atoms): 42 s on 8 vCPUs (AMD EPYC).", "r²SCAN+rVV10 relaxations and elastic bands of a clean wall in our DFT code, with starts or steps proposed by the learned potential PET-MAD (132 atoms): 3,206 s on 16 vCPUs (AMD EPYC).", "r²SCAN+rVV10 single points in our DFT code, with a search for lower electronic states (132 atoms): 837 s on 16 vCPUs (AMD EPYC).", "LDA relaxation of the unit cell in our DFT code, with starts or steps proposed by the learned potential PET-MAD, and its Berry phases (12 atoms): 42 s on 8 vCPUs (AMD EPYC).", "LDA single points in our DFT code, with a search for lower electronic states (132 atoms): 172 s on 16 vCPUs (AMD EPYC).", "HSE06 relaxation of the unit cell in our DFT code, with starts or steps proposed by the learned potential PET-MAD (12 atoms): 51 s on 8 vCPUs (AMD EPYC).", "HSE06 single points in our DFT code, with a search for lower electronic states (132 atoms): 102 s on one H200.", "r²SCAN relaxation of the unit cell in our DFT code, with starts or steps proposed by the learned potential PET-MAD, and its Berry phases (12 atoms): 49 s on 8 vCPUs (AMD EPYC).", "r²SCAN relaxations and elastic bands of a clean wall in our DFT code, with starts or steps proposed by the learned potential PET-MAD (132 atoms): 4,828 s on 16 vCPUs (Intel Xeon).", "r²SCAN single points in our DFT code, with a search for lower electronic states (132 atoms): 553 s on 16 vCPUs (AMD EPYC).", "PBEsol relaxation of the unit cell in our DFT code, with starts or steps proposed by the learned potential PET-MAD, and its Berry phases (12 atoms): 51 s on 8 vCPUs (AMD EPYC).", "PBEsol relaxations and elastic bands of a clean wall in our DFT code, with starts or steps proposed by the learned potential PET-MAD (132 atoms): 2,895 s on 16 vCPUs (AMD EPYC).", "PBEsol single points in our DFT code, with a search for lower electronic states (132 atoms): 202 s on 16 vCPUs (AMD EPYC)."]}